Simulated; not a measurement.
{"formula": "AcNiPuO6", "space_group": "P312", "property": "magnetic ground state among collinear orders", "method": {"name": "r²SCAN+U (U = 2.4 eV on Ni)", "program": "dft", "known_error": "On oxides and halides with a U in our tests, it told rightly whether a magnet has a net moment or is an antiferromagnet in 158 of 184, missed measured ordered moments by 0.3 μB on average, and gave an order to 10 of 11 that really have none."}, "notes": ["The moments are spins alone, and a site's is that within a sphere whose radius is about 0.4 of its atom's shortest bond.", "The values with spin–orbit coupling rest on a further run, with no atom moved and the spins started along c. All the others leave it out. A small change in an actinide's spin doesn't show that the coupling matters little.", "A partly filled 5f shell has several states in r²SCAN, and a calculation can end in one that is up to 0.1 eV per atom above the lowest, with another gap and another ranking of the magnetic orders.", "The moments on plutonium are the spins alone, without the orbital moment, which opposes the spin and is usually as large or larger. The real moments on plutonium, and their order, may be quite different, or they may vanish.", "r²SCAN puts the filled 5f levels of plutonium too high and the empty ones too low, so the real gap may be much wider than r²SCAN's, as it was by 1.5 to 2 eV in our tests of three dioxides.", "With spin–orbit coupling a gap in r²SCAN+U is usually too narrow, so it needn't be nearer the real one than the gap without."], "caution": "Some of these results are doubtful; see the notes after them.", "structure": {"cell": {"a": 5.3, "c": 5.494}, "sites": [["Ni", "1a", 0, 0, 0], ["Ac", "1d", "1/3", "2/3", 0.5], ["Pu", "1e", "2/3", "1/3", 0], ["O", "6l", 0.3432, 0.0366, 0.2073]], "relaxed_in": "r²SCAN+U (U = 2.4 eV on Ni)", "starting_structure": "a calculated one from the Alexandria database"}, "values": {"magnetic_order": "antiferromagnetic", "kind_of_order_is_decided_in_this_method": false, "net_moment_μB_per_formula_unit": 0.0, "site_moments_μB": {"Ni": [1.67, -1.67], "Pu": [1.16, -1.16], "O": [0.11, -0.11]}, "with_spin_orbit": {"sizes_of_spin_moments_μB": {"Ni": 1.67, "Pu": 1.07}}, "without_it_on_the_same_k_points": {"sizes_of_spin_moments_μB": {"Ni": 1.67, "Pu": 1.16}}, "list_of_orders": [{"order": "the ground state's order (spins opposed in all of the Ni–Pu pairs at 3.06 Å and all of the Ni–Ni pairs at 5.48 Å)", "energy_meV_per_magnetic_atom": -8.5}, {"order": "Ni opposed to Pu (spins opposed in all of the Ni–Pu pairs at 3.06 Å and none of the Ni–Ni pairs at 5.48 Å)", "energy_meV_per_magnetic_atom": -8.2}, {"order": "spins opposed in 2/3 of the Ni–Pu pairs at 3.06 Å and none of the Ni–Ni pairs at 5.48 Å", "energy_meV_per_magnetic_atom": -5.3}, {"order": "parallel spins", "energy_meV_per_magnetic_atom": 0}]}, "ground_state": {"method": "r²SCAN+U", "program": "dft", "energy_above_hull_meV_per_atom": 10}, "notes_on_the_results": {"notes": ["By their coarse meshes of k-points, the list's energies can be several meV off.", "The magnetic order is undecided, since the lowest states are too close to rank with confidence. One of them has a net moment of 1.0 μB per formula unit, and the values are for another. Spins are opposed in all of the Ni–Pu pairs at 3.06 Å.", "This is the lowest state found from nine collinear starts. The list's distances and energies, per Ni or Pu atom, are from rougher runs with fewer k-points, on the structure relaxed from parallel spins. With the two compared states relaxed and with the full k-points, this state lies 8.8 meV per Ni or Pu atom below parallel spins. The gap depends on the order: in r²SCAN+U and on the same k-points, another state, with a net moment of 1.0 μB per formula unit, has a gap that is 0.10 eV narrower. The list leaves out further states, from −5.1 up."]}}